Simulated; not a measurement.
{"series": "recombinative desorption, as the crystal changes (reaction: H* + H* → H₂(g); face: (001)-2×1; cover of the other sites: H; site: neighbouring atoms of two dimers in one row; a guest atom: with one Sn atom as the first atom's partner in its dimer)", "what_changes": "the crystal", "about": "These values are gathered from the members' own records, and the series may have further members that aren't given here. A pair of members is compared in the methods that have both. The methods disagree on it if two put it in opposite orders, each by more than any stated margin, and it's otherwise too close to tell if one is within that margin. Signs are counted likewise. A percentage is null where the mean size is within the margin. Agreement between methods doesn't show that they're right.", "quantities": [{"quantity": "the barrier from the lowest earlier minimum on the surface to the saddle, in eV", "methods_and_checks": ["Plane-wave PAW DFT on slabs in the DFT code, with no zero-point terms. A learned potential proposed the structures, r²SCAN+rVV10 converged them, and any other method is a single point on those. This sort of step missed our check against measurements. Against 6 measured barriers to the desorption of H₂ from Si, Ge and diamond, and of HCl and HBr from Ge, with zero-point terms added and the lowest of our mechanisms for each, r²SCAN+rVV10 was off by 0.33 eV on average (15% of their mean size), and too high in 4. On the same structures the error was 0.34 eV (15%) in HSE06-D3(BJ), 0.43 eV (19%) in rev-vdW-DF2, 0.49 eV (21%) in RPBE. Of 8 differences over 0.3 eV between those cases, r²SCAN+rVV10 had the right sign in 8, and was off by 0.63 eV (39%) on average. Most of the references rest on desorption peaks with an assumed prefactor, and are uncertain by about 15%. The largest misses, on diamond, are each for one mechanism. RPBE has no dispersion term, so can put a state that dispersion binds, as it does a large adsorbed molecule, far too high. The methods' agreement is therefore also counted without it."], "members": [{"member": "Ge, at neighbouring atoms of two dimers in one row (Ge–H and Ge–H)", "r²SCAN+rVV10": 1.67, "HSE06-D3(BJ)": 1.75, "rev-vdW-DF2": 1.36, "RPBE": 1.42}, {"member": "Si, at neighbouring atoms of two dimers in one row (Si–H and Si–H)", "r²SCAN+rVV10": 2.35, "HSE06-D3(BJ)": 2.33, "rev-vdW-DF2": 2.09, "RPBE": 2.14}], "agreement": {"margin": 0.03, "all methods but RPBE": {"on_each_member's_sign": {"agree": 2, "disagree": 0}, "on_each_pair's_order": {"agree": 1, "disagree": 0}}, "all methods": {"on_each_member's_sign": {"agree": 2, "disagree": 0}, "on_each_pair's_order": {"agree": 1, "disagree": 0}}, "HSE06-D3(BJ) against r²SCAN+rVV10": {"on_each_member's_sign": {"agree": 2, "disagree": 0}, "on_each_pair's_order": {"agree": 1, "disagree": 0}, "mean_difference": 0.03, "mean_absolute_difference_as_percent_of_the_mean_size": 2.5, "mean_absolute_difference_in_changes_between_members_as_percent_of_their_mean_size": 14.7}, "rev-vdW-DF2 against r²SCAN+rVV10": {"on_each_member's_sign": {"agree": 2, "disagree": 0}, "on_each_pair's_order": {"agree": 1, "disagree": 0}, "mean_difference": -0.285, "mean_absolute_difference_as_percent_of_the_mean_size": 14.2, "mean_absolute_difference_in_changes_between_members_as_percent_of_their_mean_size": 7.4}, "RPBE against r²SCAN+rVV10": {"on_each_member's_sign": {"agree": 2, "disagree": 0}, "on_each_pair's_order": {"agree": 1, "disagree": 0}, "mean_difference": -0.23, "mean_absolute_difference_as_percent_of_the_mean_size": 11.4, "mean_absolute_difference_in_changes_between_members_as_percent_of_their_mean_size": 5.9}}}, {"quantity": "the largest rise on the whole way from the reactants to the products, any desorption included, in eV", "methods_and_checks": ["Plane-wave PAW DFT on slabs in the DFT code, with no zero-point terms. A learned potential proposed the structures, r²SCAN+rVV10 converged them, and any other method is a single point on those. This sort of step missed our check against measurements. Against 6 measured barriers to the desorption of H₂ from Si, Ge and diamond, and of HCl and HBr from Ge, with zero-point terms added and the lowest of our mechanisms for each, r²SCAN+rVV10 was off by 0.33 eV on average (15% of their mean size), and too high in 4. On the same structures the error was 0.34 eV (15%) in HSE06-D3(BJ), 0.43 eV (19%) in rev-vdW-DF2, 0.49 eV (21%) in RPBE. Of 8 differences over 0.3 eV between those cases, r²SCAN+rVV10 had the right sign in 8, and was off by 0.63 eV (39%) on average. Most of the references rest on desorption peaks with an assumed prefactor, and are uncertain by about 15%. The largest misses, on diamond, are each for one mechanism. RPBE has no dispersion term, so can put a state that dispersion binds, as it does a large adsorbed molecule, far too high. The methods' agreement is therefore also counted without it."], "members": [{"member": "Ge, at neighbouring atoms of two dimers in one row (Ge–H and Ge–H)", "r²SCAN+rVV10": 1.67, "HSE06-D3(BJ)": 1.75, "rev-vdW-DF2": 1.36, "RPBE": 1.42}, {"member": "Si, at neighbouring atoms of two dimers in one row (Si–H and Si–H)", "r²SCAN+rVV10": 2.35, "HSE06-D3(BJ)": 2.34, "rev-vdW-DF2": 2.24, "RPBE": 2.14}], "agreement": {"margin": 0.03, "all methods but RPBE": {"on_each_member's_sign": {"agree": 2, "disagree": 0}, "on_each_pair's_order": {"agree": 1, "disagree": 0}}, "all methods": {"on_each_member's_sign": {"agree": 2, "disagree": 0}, "on_each_pair's_order": {"agree": 1, "disagree": 0}}, "HSE06-D3(BJ) against r²SCAN+rVV10": {"on_each_member's_sign": {"agree": 2, "disagree": 0}, "on_each_pair's_order": {"agree": 1, "disagree": 0}, "mean_difference": 0.035, "mean_absolute_difference_as_percent_of_the_mean_size": 2.2, "mean_absolute_difference_in_changes_between_members_as_percent_of_their_mean_size": 13.2}, "rev-vdW-DF2 against r²SCAN+rVV10": {"on_each_member's_sign": {"agree": 2, "disagree": 0}, "on_each_pair's_order": {"agree": 1, "disagree": 0}, "mean_difference": -0.21, "mean_absolute_difference_as_percent_of_the_mean_size": 10.4, "mean_absolute_difference_in_changes_between_members_as_percent_of_their_mean_size": 29.4}, "RPBE against r²SCAN+rVV10": {"on_each_member's_sign": {"agree": 2, "disagree": 0}, "on_each_pair's_order": {"agree": 1, "disagree": 0}, "mean_difference": -0.23, "mean_absolute_difference_as_percent_of_the_mean_size": 11.4, "mean_absolute_difference_in_changes_between_members_as_percent_of_their_mean_size": 5.9}}}, {"quantity": "the reaction energy, in eV", "methods_and_checks": ["Plane-wave PAW DFT on slabs in the DFT code, with no zero-point terms. A learned potential proposed the structures, r²SCAN+rVV10 converged them, and any other method is a single point on those. This sort of step missed our check against measurements. Against 6 measured barriers to the desorption of H₂ from Si, Ge and diamond, and of HCl and HBr from Ge, with zero-point terms added and the lowest of our mechanisms for each, r²SCAN+rVV10 was off by 0.33 eV on average (15% of their mean size), and too high in 4. On the same structures the error was 0.34 eV (15%) in HSE06-D3(BJ), 0.43 eV (19%) in rev-vdW-DF2, 0.49 eV (21%) in RPBE. Of 8 differences over 0.3 eV between those cases, r²SCAN+rVV10 had the right sign in 8, and was off by 0.63 eV (39%) on average. Most of the references rest on desorption peaks with an assumed prefactor, and are uncertain by about 15%. The largest misses, on diamond, are each for one mechanism. RPBE has no dispersion term, so can put a state that dispersion binds, as it does a large adsorbed molecule, far too high. The methods' agreement is therefore also counted without it."], "members": [{"member": "Ge, at neighbouring atoms of two dimers in one row (Ge–H and Ge–H)", "r²SCAN+rVV10": 1.59, "HSE06-D3(BJ)": 1.61, "rev-vdW-DF2": 1.12, "RPBE": 1.01}, {"member": "Si, at neighbouring atoms of two dimers in one row (Si–H and Si–H)", "r²SCAN+rVV10": 2.32, "HSE06-D3(BJ)": 2.34, "rev-vdW-DF2": 2.24, "RPBE": 2.09}], "agreement": {"margin": 0.03, "all methods but RPBE": {"on_each_member's_sign": {"agree": 2, "disagree": 0}, "on_each_pair's_order": {"agree": 1, "disagree": 0}}, "all methods": {"on_each_member's_sign": {"agree": 2, "disagree": 0}, "on_each_pair's_order": {"agree": 1, "disagree": 0}}, "HSE06-D3(BJ) against r²SCAN+rVV10": {"on_each_member's_sign": {"agree": 2, "disagree": 0}, "on_each_pair's_order": {"agree": 1, "disagree": 0}, "mean_difference": 0.02, "mean_absolute_difference_as_percent_of_the_mean_size": 1.0, "mean_absolute_difference_in_changes_between_members_as_percent_of_their_mean_size": 0.0}, "rev-vdW-DF2 against r²SCAN+rVV10": {"on_each_member's_sign": {"agree": 2, "disagree": 0}, "on_each_pair's_order": {"agree": 1, "disagree": 0}, "mean_difference": -0.275, "mean_absolute_difference_as_percent_of_the_mean_size": 14.1, "mean_absolute_difference_in_changes_between_members_as_percent_of_their_mean_size": 53.4}, "RPBE against r²SCAN+rVV10": {"on_each_member's_sign": {"agree": 2, "disagree": 0}, "on_each_pair's_order": {"agree": 1, "disagree": 0}, "mean_difference": -0.405, "mean_absolute_difference_as_percent_of_the_mean_size": 20.7, "mean_absolute_difference_in_changes_between_members_as_percent_of_their_mean_size": 47.9}}}]}